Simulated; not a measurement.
{"material": "amorphous SiO₂/largely crystalline HfO₂ with an oxide layer of 75% Ca and 25% La", "family": "dipole layers between amorphous silica and largely crystalline hafnia", "design": {"dopant": "La", "codopant": "Ca", "share": 75}, "added_cations_1e14_per_cm2": {"Ca": 5.44, "La": 1.81}, "method": "Learned potentials made this structure. NEP89 quenched the two films, and PET-MAD relaxed them, and then, with every mass set to 25 u, melted the middle of the stack at 5000 K, held it at 3200 K for 4.5 ps, cooled it to 1400 K in 9 ps and then to 100 K, and relaxed it. r²SCAN at 500 eV (PAW, Γ point, dipole correction) then relaxed it for up to 12 steps, towards 0.12 eV/Å. Atoms tagged 0 stayed where the potentials put them, and those tagged 2 moved as one body. The undoped stacks' and crystalline oxides' values were calculated beforehand in the DFT code, with the same PAW files. A threshold shift is the vacuum step of a blank, which is the same stack with a layer of HfO₂, less this stack's.", "check_against_measurements": "This method missed its check: for six elements, differences between mean shifts were 0.32 V off, where 0.25 was allowed and predicting no change gives 0.44. That supports a large change's direction, and not its size. The other quantities are unchecked. No measured shift was compared for Ca.", "limits": "There is no silicon channel, gate metal or fixed charge, and the layer was put at the interface by hand. The potentials have no explicit long-range electrostatics. PET-MAD's energies favour large dipoles more than r²SCAN's do, so it probably exaggerates differences between layers. The slab's free faces can set its gap. The melt's height is fixed by an assumed volume for each oxide, which the added thickness mostly repeats.", "note": "This is one small glass. Its step scatters from glass to glass by 0.6 to 1.2 V, depending on the layer, so only the mean of many is a prediction. A state's shares are as the DFT code divides it among the atoms, and another division would give other shares.", "zero_of_the_shifts": "The blank only adds HfO₂ to HfO₂, which should shift nothing, yet its vacuum step lies 0.26 ± 0.05 V from that of the stack with no layer, for an unknown cause. So the zero of these shifts is unsure by about that much, and those from the blank were mostly more negative than the measured ones.", "threshold_shift_of_all_cells_V": {"mean": -0.811, "standard_error": 0.077, "cells": 128, "mean_from_the_stack_with_no_layer": -0.547}, "r2SCAN": {"vacuum_step_hafnia_less_silica_eV": 0.345, "slab_gap_eV": 3.61, "highest_filled_state_shares": {"Si": 0.0, "O": 0.95, "Hf": 0.03, "Ca": 0.01, "La": 0.01}, "lowest_empty_state_shares": {"Si": 0.27, "O": 0.67, "Hf": 0.01, "Ca": 0.03, "La": 0.02}, "threshold_shift_V": -1.612, "largest_force_left_eV_per_angstrom": 0.052, "dopants": {"Ca": {"effective_coordination_number": 4.66, "oxygen_bond_angstrom": 2.337, "share_of_its_oxygens_on_Si": 0.75, "share_of_its_oxygens_on_Hf": 0.42}, "La": {"effective_coordination_number": 4.88, "oxygen_bond_angstrom": 2.426, "share_of_its_oxygens_on_Si": 0.67, "share_of_its_oxygens_on_Hf": 0.58}}, "Si_O_Si_bridges": 39, "oxygens_on_one_Si": 18, "O_O_bonds": 0}, "structure_from_the_learned_potentials": {"cell_angstrom": [10.5, 10.5, 29.0], "elements": "Si O Si O O O O O O Si O O Si O O O Si O O O Si O O O Si O O O O O Si O Si Si Si Si Si Si O O O O O Si Si O O O Si O O Si O Si Si O O Si O Si O O O O Si O O O O O Si O O O O Hf O O O O Hf O O Hf O Hf Hf O O O O O Hf O Hf O Hf O Hf Hf Hf O Hf O Hf O Hf O Hf O O Hf O O Hf O Hf O O O O O O Hf Hf Hf Hf O O O O Hf O O O O O O O O O Hf O O O Ca Ca O La La O Ca O O Ca O Ca O O O Ca", "tags": "11010110011110111000000011111010111100011100100100101001100110111001000112222112122212121111211211121212221122211211221112111221122222221111221211111111111111111", "positions_angstrom": [[3.47, 5.016, 15.007], [4.268, 1.73, 13.57], [9.562, 9.841, 6.545], [9.246, 3.56, 14.427], [8.583, 8.67, 5.937], [7.22, 3.806, 12.574], [8.613, 0.268, 14.418], [3.155, 3.699, 8.1], [9.185, 4.072, 5.84], [2.125, 4.365, 10.825], [3.787, 0.244, 9.871], [7.341, 8.903, 12.939], [6.872, 7.82, 9.792], [2.905, 9.26, 7.833], [3.353, 8.464, 10.379], [5.969, 3.188, 10.317], [2.647, 9.66, 9.379], [1.441, 1.63, 7.536], [7.373, 2.01, 6.02], [2.531, 6.176, 7.55], [7.741, 3.559, 6.471], [5.068, 5.57, 7.83], [2.299, 7.861, 5.61], [6.284, 1.317, 8.291], [1.547, 6.313, 17.209], [9.539, 7.279, 12.878], [5.994, 9.198, 10.094], [3.001, 3.704, 11.946], [9.721, 9.64, 11.983], [8.574, 0.166, 7.562], [5.299, 0.586, 13.185], [7.752, 3.458, 8.127], [4.578, 9.565, 10.737], [6.953, 2.525, 9.165], [3.238, 1.893, 14.832], [6.95, 2.596, 11.551], [7.122, 0.737, 7.035], [2.515, 6.272, 5.933], [0.587, 4.054, 7.556], [2.27, 5.882, 15.818], [0.091, 1.551, 12.603], [3.218, 5.374, 9.968], [2.121, 0.061, 5.632], [1.067, 1.28, 5.967], [7.659, 4.099, 14.197], [4.037, 5.784, 5.456], [10.129, 0.573, 5.633], [1.134, 9.797, 9.824], [3.575, 5.255, 8.384], [0.416, 9.106, 7.057], [7.437, 5.619, 14.531], [7.108, 8.424, 6.636], [6.921, 2.949, 15.099], [5.492, 5.781, 6.27], [1.964, 9.177, 6.507], [4.636, 9.89, 12.309], [6.428, 1.266, 12.223], [1.657, 3.068, 8.272], [7.347, 8.009, 8.196], [7.415, 9.638, 14.411], [8.308, 7.996, 10.595], [6.373, 9.893, 6.477], [1.61, 9.076, 12.959], [1.392, 3.137, 9.867], [8.654, 8.41, 12.141], [0.985, 2.749, 5.258], [1.237, 5.369, 5.384], [8.051, 2.096, 10.377], [6.233, 7.219, 6.004], [6.572, 4.59, 5.944], [0.334, 4.105, 5.955], [6.078, 6.569, 10.34], [3.841, 9.728, 19.261], [2.332, 8.18, 21.922], [0.569, 3.247, 23.737], [4.081, 7.067, 22.208], [5.827, 5.66, 21.722], [2.274, 0.116, 17.484], [4.221, 1.578, 20.129], [7.585, 0.44, 23.674], [5.845, 0.163, 19.674], [4.077, 3.251, 23.735], [0.576, 0.438, 23.679], [4.075, 1.816, 22.21], [10.383, 0.999, 16.154], [0.581, 7.064, 22.215], [9.153, 2.286, 19.198], [7.573, 3.25, 23.732], [8.297, 2.647, 17.44], [2.103, 5.66, 18.586], [7.799, 6.946, 20.078], [9.592, 8.327, 18.158], [9.324, 4.4, 23.31], [7.582, 8.532, 15.519], [4.279, 9.925, 17.089], [2.32, 0.404, 21.725], [9.366, 9.278, 19.892], [2.493, 2.874, 18.655], [0.362, 10.445, 13.788], [2.323, 4.399, 23.31], [2.426, 0.898, 19.423], [5.825, 2.931, 21.915], [9.208, 6.27, 18.684], [4.074, 5.691, 23.676], [0.571, 1.813, 22.208], [4.088, 8.499, 23.737], [5.912, 6.672, 19.199], [0.494, 7.204, 20.117], [5.826, 4.401, 23.304], [7.581, 8.5, 23.734], [5.832, 8.184, 21.913], [2.318, 7.993, 19.534], [0.641, 2.059, 20.125], [9.324, 5.66, 21.729], [1.549, 4.081, 19.76], [9.59, 0.408, 18.639], [9.334, 9.652, 23.306], [9.335, 8.181, 21.921], [4.043, 1.491, 16.157], [0.376, 8.955, 15.405], [6.04, 0.009, 14.491], [0.586, 8.496, 23.742], [7.641, 6.171, 17.602], [0.411, 9.829, 17.212], [8.768, 1.974, 15.624], [7.576, 1.816, 22.204], [5.834, 9.649, 23.305], [10.088, 4.282, 19.176], [1.11, 9.688, 19.607], [5.829, 0.407, 21.722], [7.572, 5.692, 23.682], [7.581, 7.067, 22.209], [4.078, 0.44, 23.678], [2.322, 2.928, 21.925], [9.33, 0.406, 21.718], [2.318, 5.655, 21.726], [1.907, 7.912, 17.505], [5.823, 0.606, 17.76], [5.464, 4.893, 18.669], [7.443, 9.55, 19.933], [0.575, 5.688, 23.687], [2.333, 9.649, 23.31], [7.431, 1.818, 20.046], [9.323, 2.934, 21.916], [5.403, 8.1, 17.91], [5.957, 6.981, 15.944], [0.946, 3.413, 13.283], [2.776, 3.513, 14.811], [0.93, 7.75, 11.338], [5.601, 3.15, 17.312], [4.241, 8.745, 15.584], [10.179, 0.884, 10.605], [3.684, 5.948, 13.708], [0.974, 5.307, 11.421], [2.535, 7.956, 14.619], [4.046, 7.122, 20.129], [9.182, 6.999, 15.224], [10.477, 6.084, 16.985], [4.762, 4.881, 15.914], [1.921, 1.075, 14.46], [4.911, 5.271, 11.756]]}, "structure_after_r2SCAN": {"cell_angstrom": [10.5, 10.5, 29.0], "elements": "Si O Si O O O O O O Si O O Si O O O Si O O O Si O O O Si O O O O O Si O Si Si Si Si Si Si O O O O O Si Si O O O Si O O Si O Si Si O O Si O Si O O O O Si O O O O O Si O O O O Hf O O O O Hf O O Hf O Hf Hf O O O O O Hf O Hf O Hf O Hf Hf Hf O Hf O Hf O Hf O Hf O O Hf O O Hf O Hf O O O O O O Hf Hf Hf Hf O O O O Hf O O O O O O O O O Hf O O O Ca Ca O La La O Ca O O Ca O Ca O O O Ca", "tags": "11010110011110111000000011111010111100011100100100101001100110111001000112222112122212121111211211121212221122211211221112111221122222221111221211111111111111111", "positions_angstrom": [[3.76, 4.849, 14.995], [4.621, 1.77, 13.569], [9.562, 9.841, 6.545], [9.579, 3.494, 14.441], [8.583, 8.67, 5.937], [7.591, 3.686, 12.553], [8.804, 0.116, 14.431], [3.155, 3.699, 8.1], [9.185, 4.072, 5.84], [2.203, 4.312, 10.841], [3.876, 0.243, 9.855], [7.476, 8.811, 12.937], [6.937, 7.81, 9.805], [2.905, 9.26, 7.833], [3.462, 8.467, 10.364], [6.126, 3.117, 10.404], [2.728, 9.658, 9.393], [1.441, 1.63, 7.536], [7.373, 2.01, 6.02], [2.531, 6.176, 7.55], [7.741, 3.559, 6.471], [5.068, 5.57, 7.83], [2.299, 7.861, 5.61], [6.284, 1.317, 8.291], [1.828, 6.142, 17.168], [9.656, 7.167, 12.822], [6.09, 9.202, 10.108], [3.144, 3.59, 11.865], [9.871, 9.532, 12.005], [8.574, 0.166, 7.562], [5.559, 0.54, 13.187], [7.752, 3.458, 8.127], [4.671, 9.576, 10.738], [7.026, 2.48, 9.177], [3.534, 1.774, 14.803], [7.199, 2.502, 11.563], [7.122, 0.737, 7.035], [2.515, 6.272, 5.933], [0.587, 4.054, 7.556], [2.586, 5.747, 15.785], [0.227, 1.437, 12.71], [3.236, 5.374, 9.966], [2.121, 0.061, 5.632], [1.067, 1.28, 5.967], [7.991, 3.984, 14.185], [4.037, 5.784, 5.456], [10.129, 0.573, 5.633], [1.22, 9.794, 9.837], [3.575, 5.255, 8.384], [0.416, 9.106, 7.057], [7.711, 5.492, 14.518], [7.108, 8.424, 6.636], [7.264, 2.8, 15.051], [5.492, 5.781, 6.27], [1.964, 9.177, 6.507], [4.769, 9.923, 12.302], [6.731, 1.145, 12.224], [1.657, 3.068, 8.272], [7.347, 8.009, 8.196], [7.596, 9.512, 14.424], [8.388, 7.966, 10.574], [6.373, 9.893, 6.477], [1.798, 8.916, 12.936], [1.41, 3.143, 9.865], [8.778, 8.324, 12.129], [0.985, 2.749, 5.258], [1.237, 5.369, 5.384], [8.201, 2.017, 10.292], [6.233, 7.219, 6.004], [6.572, 4.59, 5.944], [0.334, 4.105, 5.955], [6.138, 6.55, 10.321], [4.112, 9.517, 19.185], [2.64, 7.969, 21.857], [0.877, 3.036, 23.672], [4.389, 6.856, 22.144], [6.134, 5.449, 21.658], [2.551, -0.065, 17.417], [4.531, 1.357, 20.061], [7.893, 0.229, 23.609], [6.171, -0.057, 19.614], [4.385, 3.04, 23.67], [0.883, 0.227, 23.615], [4.382, 1.605, 22.145], [10.722, 0.768, 15.957], [0.889, 6.853, 22.15], [9.477, 2.061, 19.16], [7.88, 3.039, 23.668], [8.655, 2.431, 17.391], [2.385, 5.473, 18.535], [8.116, 6.741, 20.018], [9.876, 8.12, 18.089], [9.631, 4.188, 23.245], [7.794, 8.385, 15.504], [4.562, 9.737, 17.033], [2.627, 0.192, 21.66], [9.688, 9.044, 19.842], [2.806, 2.688, 18.616], [0.607, 10.316, 13.852], [2.631, 4.188, 23.245], [2.727, 0.711, 19.36], [6.132, 2.72, 21.85], [9.502, 6.044, 18.631], [4.381, 5.48, 23.611], [0.879, 1.602, 22.143], [4.395, 8.288, 23.672], [6.213, 6.474, 19.168], [0.776, 7.031, 20.054], [6.134, 4.19, 23.239], [7.888, 8.288, 23.67], [6.139, 7.972, 21.848], [2.631, 7.818, 19.493], [0.951, 1.853, 20.061], [9.632, 5.448, 21.664], [1.855, 3.891, 19.709], [9.908, 0.201, 18.543], [9.642, 9.441, 23.241], [9.642, 7.97, 21.856], [4.311, 1.326, 16.125], [0.627, 8.73, 15.363], [6.226, -0.104, 14.5], [0.893, 8.285, 23.677], [7.935, 5.948, 17.553], [0.704, 9.618, 17.176], [9.097, 1.837, 15.568], [7.884, 1.604, 22.139], [6.142, 9.438, 23.24], [10.388, 4.074, 19.123], [1.399, 9.499, 19.543], [6.136, 0.196, 21.658], [7.88, 5.481, 23.617], [7.888, 6.856, 22.144], [4.385, 0.229, 23.613], [2.63, 2.716, 21.86], [9.637, 0.195, 21.654], [2.625, 5.444, 21.662], [2.167, 7.741, 17.466], [6.118, 0.395, 17.704], [5.736, 4.701, 18.644], [7.768, 9.342, 19.888], [0.883, 5.477, 23.622], [2.64, 9.438, 23.245], [7.739, 1.601, 19.974], [9.631, 2.723, 21.852], [5.702, 7.904, 17.884], [6.227, 6.783, 15.927], [1.202, 3.264, 13.332], [3.013, 3.371, 14.82], [1.026, 7.671, 11.33], [5.924, 2.959, 17.304], [4.516, 8.533, 15.549], [10.285, 0.811, 10.708], [3.977, 5.757, 13.676], [1.094, 5.226, 11.53], [2.819, 7.783, 14.547], [4.347, 6.922, 20.073], [9.44, 6.887, 15.23], [10.768, 5.882, 16.923], [5.061, 4.679, 15.878], [2.28, 0.908, 14.326], [5.043, 5.15, 11.709]]}, "run_times": ["melt and quench of 2 cells with the learned potential PET-MAD, 64 runs (161 atoms): 1,942 to 5,912 s each on 4 vCPUs (AMD EPYC, Intel Xeon).", "r²SCAN relaxation, 128 runs (161 atoms): 113 to 760 s each on 16 vCPUs (AMD EPYC, Intel Xeon).", "HSE06 single point, 4 runs (161 atoms): 579 to 783 s each on 16 vCPUs (AMD EPYC, Intel Xeon)."]}